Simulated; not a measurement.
{"formula": "LiAsSe2", "space_group": "Cc", "property": "doping limits", "method": {"name": "r²SCAN supercells of the charged native defects, at one k-point, corrected for their size, and set against HSE06's band edges", "program": "VASP 6.6.1, with our DFT code for the band edges and the permittivity, and pydefect 0.10.1 for the correction", "known_error": "Where two crystals' limits differed by 0.75 eV or more, the one with the lower value had reached the higher measured carrier density in 26 of 26 p-type pairs, mostly against three oxides, and 36 of 47 n-type ones, and in wide gaps the limits can be too hopeful by 0.7 eV or more."}, "notes": ["The limits are from vacancies of Li, As and Se; interstitial Li, As and Se; the antisites Se on Li, Se on As, Li on Se, As on Li, Li on As and As on Se. Net charges are in brackets, with any spin. With its electrons paired, each is taken at its usual charges, or, if it has none, at growing charges of both signs, up to one that is too great for it, and beyond 4 only as far as its ions' full charges lead. Unpaired electrons are tried where one of those states has a level for them. A listed state needn't be the defect's stable one anywhere in the gap, and at a high charge may include carriers that the host traps beside it. The supercell has 48 atoms, and its images lie 10.7 Å apart. There, at one mean-value k-point, away from Γ, VASP relaxed 54 defect structures with PBEsol, and then, with r²SCAN, each defect's best at each charge that it held. A relaxation stops, often at its first step in the second functional, once it is predicted to gain under 4 meV more in the first or 8 meV in the second, and that gain is counted. One that runs out of steps may have up to 50 meV left. The size correction (after Kumagai and Oba) uses a static permittivity of 10.9 to 18.7 by axis.", "A limit is the Fermi level at which the first of these native defects costs nothing, and says nothing of whether a dopant dissolves or is shallow."], "caution": "The crystal's structure or ground state is in some doubt; see the notes after the results.", "values": {"host_band_gap_eV": 1.28, "p_type_limit_above_valence_band_eV": 0.18, "n_type_limit_below_conduction_band_eV": -0.18, "growth_for_these_limits": "the best for each doping"}, "structure": {"cell": {"a": 12.48, "b": 5.612, "c": 5.637, "beta": 112.72}, "sites": [["Li", "4a", 0, 0.2323, 0], ["As", "4a", 0.2155, 0.283, 0.6711], ["Se", "4a", 0.0136, 0.2634, 0.5193], ["Se", "4a", 0.2574, 0.2869, 0.2768]], "relaxed_in": "r²SCAN", "starting_structure": "a measured one from the Crystallography Open Database"}, "ground_state": {"method": "r²SCAN", "program": "our DFT code", "energy_above_hull_meV_per_atom": 0, "magnetic_order": "none"}, "notes_on_the_results": {"notes": ["Aligned by the mean electrostatic potential, HSE06's valence-band top lies 0.21 eV below r²SCAN's, and its conduction-band bottom 0.15 eV above r²SCAN's, whose gap is 0.92 eV with the supercell's settings. The chemical potentials are bounded by the crystal's competing phases, calculated in our DFT code with r²SCAN at 0 K. Any lower form of its own formula is ignored.", "p-type limit: 0.18 eV, counted from the valence-band top into the gap. With the Fermi level there, As on Li (2+) costs nothing. By HSE06's edges that is too near the edge to tell whether p-type doping is hindered. This is in the growth that favours p-type doping most, with chemical potentials, counted from the elements at 0 K, of −2.14 eV for Li, −0.41 eV for As and 0.00 eV for Se, in equilibrium with elemental Se and solid Li₂Se from the Materials Project.", "In that growth, with the Fermi level at the valence-band top, the formation energies, in the order in which the donors would pin it, are −0.36 eV for As on Li (2+), 0.04 eV for interstitial Li (+), 0.09 eV for the Se vacancy (2+), 0.06 eV for Se on As (+), 0.43 eV for Se on Li (3+), 0.32 eV for Se on Li (2+, spin 1/2), 0.76 eV for Li on Se (3+), 0.98 eV for interstitial As (3+), 1.74 eV for interstitial As (5+), 0.49 eV for Se on Li (+), 1.31 eV for Li on Se (2+, spin 1/2) and 1.10 eV for Li on Se (+). Where a defect costs more at a greater charge, by these energies it never takes that charge with the Fermi level in the gap. As on Li (2+) has 6 Se at 2.61 to 2.84 Å, where Li had 6 Se at 2.79 to 3.00 Å.", "n-type limit: −0.18 eV, counted from the conduction-band bottom into the gap, and so inside the band. Only with the Fermi level there would the Li vacancy (−), Li on As (2−) and As on Se (−) cost nothing. By HSE06's edges that is too near the edge to tell whether n-type doping is hindered. This is in the growth that favours n-type doping most, with chemical potentials, counted from the elements at 0 K, of −2.06 eV for Li, −0.02 eV for As and −0.24 eV for Se.", "In that growth, with the Fermi level at the conduction-band bottom, the formation energies, in the order in which the acceptors would pin it, are 0.18 eV for the Li vacancy (−), 0.36 eV for Li on As (2−), 0.18 eV for As on Se (−), 0.63 eV for the As vacancy (3−), 0.76 eV for the As vacancy (2−, spin 1/2), 1.65 eV for interstitial Se (2−), 1.93 eV for the Se vacancy (2−), 1.28 eV for Li on Se (−) and 1.65 eV for the Se vacancy (−, spin 1/2). Where a defect costs more at a greater charge, by these energies it never takes that charge with the Fermi level in the gap. Around the Li vacancy (−), its 6 nearest Se (at first 2.79 to 3.00 Å away) move about 0.05 Å outwards.", "As on Li (4+), As on Li (3+) and Li on As (−) are left out, since each doesn't hold that charge here, and takes electrons from the valence band or from distant atoms. Interstitial Se (−), Se on Li (−), Li on Se (3−) and Li on Se (2−) are left out, since each doesn't hold that charge here, and gives electrons to the conduction band or to distant atoms. Whether a defect holds a charge was tested only in PBEsol or r²SCAN, so a state that is left out might be held with the Fermi level between r²SCAN's band edge and HSE06's. Both limits lie beyond r²SCAN's own band edges, so such a state could pin the Fermi level sooner. A hole or an electron in a wide orbital that is made of a band's own states is taken to move with that band's edge from r²SCAN to HSE06. The formation energies above include that change, which is 0.21 eV for Li on Se (2+, spin 1/2), 0.60 eV for the Se vacancy (2−) and 0.45 eV for the Se vacancy (−, spin 1/2).", "The remaining notes are on the crystal's structure and ground state.", "Learned potentials relaxed some other structures of this formula and put them higher, and DFT didn't calculate them, so one may still be lower.", "At its size, the gap in r²SCAN is typically 20 to 40% too narrow, by our tests, and can be under half the real one."]}, "run_times": {"this_property": ["Our DFT code, r²SCAN single point (8 atoms, 48 k-points): 11 s on 4 vCPUs (AMD EPYC).", "Our DFT code, HSE06 single point with band energies (8 atoms, 100 k-points, bands at 3 k-points): 2.2 min on 16 vCPUs (AMD EPYC).", "Our DFT code, r²SCAN single point with band energies (8 atoms, 5×5×5 k-mesh, bands at 4 k-points): 14 s on 4 vCPUs (AMD EPYC).", "Our DFT code, r²SCAN DFPT Γ-point phonons, permittivity and Born charges with their ground state (8 atoms, 128 k-points, 432-point k-mesh for the density and further k-points of its own for the field's response): 2.6 min on 16 vCPUs (AMD EPYC).", "pydefect, finite-size charge corrections, 76 runs: 2 to 4 s each on 4 vCPUs, summing to 4.3 min.", "Its runs, timed or not, include those on the perfect crystal, and any on an element, but not those behind its hull of competing phases."]}}